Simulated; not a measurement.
{"formula": "Ag3FeO4", "space_group": "I-42m", "property": "electric field gradients and quadrupole couplings", "method": {"name": "r²SCAN+U (U = 2.5 eV on Fe)", "program": "dft", "known_error": "In our tests on 74 crystals, none a known magnet or with a U, 83 quadrupole couplings lay typically 10% from the measured ones, but small ones can be far off, and in four salts with nearly degenerate d orbitals Fe's Mössbauer splittings were mostly 1.6 to 3 times too large."}, "notes": ["The gradients are for atoms at rest. Vzz is the tensor's principal value of largest size. A coupling is the size of eQVzz/h, for the isotope's tabulated quadrupole moment Q (Stone, IAEA, INDC(NDS)-0833, 2021). A site's number counts its element's sites in the structure's order.", "The gradients are those of the magnetic state, whose order, uneven filling of the orbitals or slight distortion can give a site a gradient or an asymmetry that the structure's symmetry forbids. Where it makes a site's atoms differ, the largest is given. An NQR line leaves out the hyperfine field of that order, which would split it.", "The remaining notes are on the crystal's structure and ground state.", "r²SCAN+U can choose the wrong magnetic order, or give one to a crystal that really has none."], "caution": "Some of these results are doubtful; see the notes after them.", "structure": {"cell": {"a": 4.959, "c": 9.555}, "sites": [["Ag", "2a", 0, 0, 0], ["Ag", "4d", 0, 0.5, 0.25], ["Fe", "2b", 0, 0, 0.5], ["O", "8i", 0.2171, 0.2171, 0.3943]], "relaxed_in": "r²SCAN+U (U = 2.5 eV on Fe)", "starting_structure": "a calculated one from the Alexandria database"}, "values": {"sites": {"Ag1": {"Vzz_1e21_V_per_m2": 1.73, "asymmetry": 0.0}, "Ag2": {"Vzz_1e21_V_per_m2": -1.09, "asymmetry": 0.0}, "Fe": {"Vzz_1e21_V_per_m2": 1.57, "asymmetry": 0.0}, "O": {"Vzz_1e21_V_per_m2": 1.98, "asymmetry": 0.53, "Vzz_axis": "towards a neighbouring Fe", "isotope": "17O", "quadrupole_coupling_size_MHz": 1.22, "highest_NQR_line_MHz": 0.349}}}, "ground_state": {"method": "r²SCAN+U", "program": "dft", "energy_above_hull_meV_per_atom": 211, "magnetic_order": "ferromagnetic"}, "notes_on_the_results": {"notes": ["By Löwdin's projections, O's p orbital along the axis of Vzz holds 1.65 electrons, and the two across it 1.72 each on average. These counts move charge from anions to cations, so they compare only between sites with like neighbours, and to about 0.03 electron. In our tests an imbalance of under 0.2 electron followed the gradient poorly.", "At Ag1, Ag2 and Fe, a coarser mesh of k-points may change the gradient by up to a quarter, or by 0.04 × 10²¹ V/m² where it is small.", "The remaining notes are on the crystal's structure and ground state.", "The Fe ions lie on a symmetry axis and, by a rough count from the net moment, may have their d level partly filled. Uniform strains that split it led to no clearly lower state, but no run started from a Jahn–Teller distortion that alternates from ion to ion. So r²SCAN+U could have missed a gap that needs such a distortion, or an order of the orbitals or charges.", "The electrons with a U may settle in several states, and this is the lowest that a search found in this cell.", "The crystal comes out as a metal with its U, which suits insulators: a U favours moments, and an order of charges or orbitals that would open a gap can be missed."]}, "run_times": {"this_property": ["r²SCAN+U single point with electric field gradients, 2 runs (8 atoms, spin-polarised): 52 s (1,600 k-points) and 1.7 min (3,456 k-points) on 16 vCPUs (Intel Xeon).", "r²SCAN+U single point (8 atoms, 800 k-points, spin-polarised): 86 s on 4 vCPUs (Intel Xeon).", "Together these used 47 vCPU-minutes."]}}